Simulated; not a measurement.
{"formula": "MgCu2", "space_group": "Fd-3m", "property": "a first look at the mean thermal expansion and, from orthorhombic up, each axis's", "method": {"name": "quasi-harmonic phonons in a learned potential, starting from the crystal as relaxed in r²SCAN", "program": "the learned potential PET-MAD", "settings": {"potential": "PET-MAD"}, "run_in": "PET-MAD", "by_quantity": ["bulk modulus: PET-MAD, Reuss's bound at 300 K, on a structure that the potential relaxed and DFT didn't", "Grüneisen parameter, linear thermal expansion: PET-MAD, quasi-harmonic to first order, on a structure that the potential relaxed and DFT didn't, at 300 K", "heat capacity: PET-MAD, quasi-harmonic to first order, at constant pressure, on a structure that the potential relaxed and DFT didn't, at 300 K"], "in_general": "The potential, not DFT, relaxes the crystal, whose phonons are calculated with it pulled and pushed. Grüneisen's relation gives the expansion, at the volume of 0 K. A potential's phonons can change erratically with strain. Which axis expands most is often wrong. The potential gives the forces and stresses. Our own scripts relax the crystal and take its compliance and force constants by finite differences, phonopy interpolates those, and the scripts sum over the modes.", "caveats": ["This first-order formula was chosen here over the full quasi-harmonic one because it matched measured expansions better, and this crystal may have been among those compared."]}, "structure": {"origin_choice": 2, "cell": {"a": 6.957}, "sites": [["Mg", "8a", 0.125, 0.125, 0.125], ["Cu", "16d", 0.5, 0.5, 0.5]], "relaxed_in": "r²SCAN", "starting_structure": "a measured one from the Crystallography Open Database"}, "values": {"mean_linear_thermal_expansion_at_300_K_by_a_learned_potential_in_10⁻⁶/K": 19.3, "mean_linear_thermal_expansion_from_300_to_1000_K_by_a_learned_potential_in_10⁻⁶/K": null, "mean_Grüneisen_parameter_at_300_K_by_a_learned_potential": 1.87, "thermal_pressure_coefficient_at_300_K_by_a_learned_potential_in_MPa/K": 5.16, "Reuss_bulk_modulus_at_300_K_by_a_learned_potential_in_GPa": "85.2 (and 91.4 at 0 K without vibrations)", "heat_capacity_at_constant_pressure_at_300_K_by_a_learned_potential_in_J/(K·mol_of_atoms)": 24.2, "thermal_expansion_along_a_at_300_K_by_a_learned_potential_in_10⁻⁶/K": 19.3, "thermal_expansion_along_b_at_300_K_by_a_learned_potential_in_10⁻⁶/K": 19.3, "thermal_expansion_along_c_at_300_K_by_a_learned_potential_in_10⁻⁶/K": 19.3}, "notes_on_the_results": {"notes": ["Thermal expansion, quasi-harmonic to first order, in the learned potential PET-MAD, which learned r²SCAN. The potential itself relaxed the crystal, to 14.03 Å³ per atom, and every value here is for that structure, which DFT didn't relax. The phonons are on a dense mesh, with the crystal pulled and pushed a little. It leaves out electrons, spins, defects, melting and other changes of phase, and any anharmonicity beyond the modes' shift with strain.", "At 300 K the mean linear coefficient is 19.3 × 10⁻⁶/K. The mean coefficient is 12.2 at 100 K, 17.8 at 200 K, 19.9 at 400 K, 20.2 at 500 K and 20.4 at 700 K. By 1000 K its mean length has changed by over 1.7%, beyond which this first-order theory isn't trusted. At face value, and if the crystal stays solid, it gives an average of 20.3 from 300 to 1000 K, which isn't counted as a result. The modes and the stiffness are kept as at 0 K, so a real crystal's coefficient usually rises further when hot.", "At 300 K the coefficient is the mean Grüneisen parameter, 1.87, times the heat capacity, 2.75 J/(K cm³), over three times the bulk modulus, 88.9 GPa by Reuss's bound, all at the volume that zero-point motion gives at 0 K. The first two multiply to the thermal pressure coefficient, by which the pressure rises at fixed volume: 5.16 MPa/K.", "The lowest third of the modes, at 106 cm⁻¹ on average and with 94% of their kinetic energy on Cu, have a Grüneisen parameter of 1.41, and add 5.1 × 10⁻⁶/K to the mean coefficient. For the middle third (168 cm⁻¹, 59% on Cu) those are 2.13 and 7.4, and for the highest (241 cm⁻¹, 53% on Mg) 2.11 and 6.9.", "Zero-point motion changes the static crystal's volume by +0.80%, and warming to 300 K by a further +1.19%. That takes the bulk modulus from the static crystal's 91.4 GPa to 85.2. The heat capacity at 300 K is 23.4 J/(K·mol of atoms) at constant volume, and 24.2 at constant pressure."]}, "run_times": {"this_calculation": ["The learned potential PET-MAD, relaxation (6 atoms): 12 s on 4 vCPUs (AMD EPYC).", "The learned potential PET-MAD, relaxation, and quasi-harmonic phonons in supercells (6-atom unit cell): 54 s on 4 vCPUs (AMD EPYC).", "Together these used 4.4 vCPU-minutes."]}}